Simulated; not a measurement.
{"formula": "NaVO3", "space_group": "C2/c", "property": "relaxed structure and ground state", "method": {"name": "PBE+D3", "program": "dft", "in_general": "The crystal is relaxed with density functional theory in a plane-wave PAW code, using PBE+D3, with spin. That is PBE, a GGA functional, with the D3(BJ) correction for dispersion forces. DFT starts from a learned potential's guess (PET-MAD or PET-OMat) where that lies near the starting structure, and from the starting structure too where the guess goes far. A few collinear magnetic orders are tried wherever a moment survives, and the relaxation keeps the starting symmetry unless such an order lowers it. All this is at 0 K, for perfectly ordered crystals, without zero-point energy, spin–orbit coupling or a Hubbard U.", "caveats": ["It was published in Cc, but has C2/c within 0.1 Å."]}, "values": {"volume_Å3_per_atom": 13.94, "density_g_per_cm3": 2.91, "formation_energy_eV_per_atom": -2.319, "band_gap_eV": 3.2, "least_direct_gap_eV": 3.23, "magnetic_order": "none"}, "structure": {"cell": {"a": 10.629, "b": 9.431, "c": 5.894, "beta": 109.35}, "sites": [["Na", "4e", 0, 0.0872, 0.25], ["Na", "4e", 0, 0.7135, 0.25], ["V", "8f", 0.2073, 0.4098, 0.2342], ["O", "8f", 0.1277, 0.1012, 0.6659], ["O", "8f", 0.1429, 0.2503, 0.1721], ["O", "8f", 0.1467, 0.494, 0.454]], "relaxed_in": "PBE+D3", "starting_structure": "a measured one from the Crystallography Open Database", "before_relaxation": {"space_group": "Cc", "cell": {"a": 10.494, "b": 9.434, "c": 5.863, "beta": 108.8}, "sites": [["Na", "4a", 0, 0.088, 0], ["Na", "4a", 0, 0.295, 0.5], ["V", "4a", 0.2076, 0.4102, 0.9887], ["V", "4a", 0.2925, 0.0897, 0.5109], ["O", "4a", 0.127, 0.099, 0.414], ["O", "4a", 0.143, 0.252, 0.933], ["O", "4a", 0.147, 0.494, 0.213], ["O", "4a", 0.352, 0.008, 0.292], ["O", "4a", 0.356, 0.247, 0.574], ["O", "4a", 0.373, 0.399, 0.085]]}}, "measured": ["Measured at an unlisted temperature, in space group Cc: a = 10.494 Å, b = 9.434 Å, c = 5.863 Å and β = 108.80° (Ferroelectrics 9, 49, 1975; COD 1536810). The relaxed volume is 1.4% larger. The relaxed crystal is more symmetric than the measured one: its cell's shape differs by strains of up to 0.9%, and its atoms are displaced by up to 0.08 Å."], "notes_on_the_results": {"notes": ["Relaxed NaVO₃: space group C2/c, 20 atoms in the primitive cell, 13.94 Å³ per atom, 2.91 g/cm³", "The crystal began in space group Cc with 20 atoms in the primitive cell, and ended within 0.03 Å of this higher symmetry.", "Neighbours: Na1 has 6 O (2 at 2.31, 2 at 2.38 and 2 at 2.39 Å) [NaO₆ octahedron, angles 84 to 97°]. Na2 has 6 O (2 at 2.36, 2 at 2.47 and 2 at 2.63 Å). V has 4 O (1 at 1.64, 1 at 1.66 and 2 at 1.81 Å) [VO₄ tetrahedron, uneven bonds, angles 105 to 112°]. O1 has 1 V at 1.66 Å and 3 Na (1 at 2.36, 1 at 2.38 and 1 at 2.39 Å). O2 has 1 V at 1.64 Å and 2 Na at 2.31 and 2.47 Å. O3 has 2 V at 1.81 Å (140° apart) and 1 Na at 2.63 Å. The shortest Na–V distance is 3.19 Å, Na–Na 3.37 Å and V–V 3.40 Å.", "DFT ends in this structure both from the starting structure and from a learned potential's guess.", "Formation energy: −2.319 eV per atom, from bcc Na (space group Im-3m), bcc V (space group Im-3m) and O₂ molecules.", "Magnetism: no moments survive from a start with parallel spins.", "Band gap (PBE+D3): 3.20 eV, indirect, from Γ to a point near k = (0.65, 0, −0.19). The least direct gap is 3.23 eV, at a point near k = (0.18, 0, −0.22). Here k is in the reciprocal axes of the conventional cell."]}, "run_times": {"this_calculation": ["PBE+D3 single point, 2 runs (20 atoms, 36 k-points, spin-polarised): 15 to 16 s each on 4 vCPUs (AMD EPYC).", "PBE+D3 relaxation, 2 runs (20 atoms): 12 s (30 k-points, 5 steps) and 19 s (36 k-points, 8 steps) on 4 vCPUs (AMD EPYC).", "PBE+D3 relaxation (20 atoms, 144 k-points, 2 steps): 6 s on 16 vCPUs (AMD EPYC).", "PBE+D3 single point with band energies (20 atoms, 36 k-points, bands at 89 k-points): 8 s on 16 vCPUs (AMD EPYC).", "PBE+D3 single point with band energies (20 atoms, 36 k-points, bands at 29 k-points): 7 s on 4 vCPUs (AMD EPYC).", "s-dftd3, D3 dispersion energies at several volumes (20 atoms): 1 s on 4 vCPUs (AMD EPYC).", "Together these used 8.4 vCPU-minutes."]}}